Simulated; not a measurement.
{"material": "amorphous SiO₂/largely crystalline HfO₂ with an oxide layer of Ho", "family": "dipole layers between amorphous silica and largely crystalline hafnia", "design": {"dopant": "Ho", "codopant": null, "share": 50}, "added_cations_1e14_per_cm2": {"Ho": 7.26}, "method": "Learned potentials made this structure. NEP89 quenched the two films, and PET-MAD relaxed them, and then, with every mass set to 25 u, melted the middle of the stack at 5000 K, held it at 3200 K for 4.5 ps, cooled it to 1400 K in 9 ps and then to 100 K, and relaxed it. r²SCAN in our DFT code at 500 eV (PAW, Γ point, dipole correction) then relaxed it for up to 12 steps, towards 0.12 eV/Å. Atoms tagged 0 stayed where the potentials put them, and those tagged 2 moved as one body. The undoped stacks' and crystalline oxides' values were calculated beforehand in our DFT code, with the same PAW files. A threshold shift is the vacuum step of a blank, which is the same stack with a layer of HfO₂, less this stack's. The learned potential is poor for open 4f shells, so it melted Y in place of Ho, and only the DFT relaxation tells the two apart. There Ho is trivalent, with its 4f electrons held in the core, so their levels are left out of the gap.", "check_against_measurements": "This method missed its check: for six elements, differences between mean shifts were 0.32 V off, where 0.25 was allowed and predicting no change gives 0.44. That supports a large change's direction, and not its size. The other quantities are unchecked. No measured shift was compared for Ho.", "limits": "There is no silicon channel, gate metal or fixed charge, and the layer was put at the interface by hand. The potentials have no explicit long-range electrostatics. PET-MAD's energies favour large dipoles more than r²SCAN's do, so it probably exaggerates differences between layers. The slab's free faces can set its gap. The melt's height is fixed by an assumed volume for each oxide, which the added thickness mostly repeats.", "note": "This is one small glass. Its step scatters from glass to glass by 0.6 to 1.2 V, depending on the layer, so only the mean of many is a prediction. A state's shares are as our DFT code divides it among the atoms, and another division would give other shares.", "caution": "Some of these results are doubtful; see the notes after them.", "zero_of_the_shifts": "The blank only adds HfO₂ to HfO₂, which should shift nothing, yet its vacuum step lies 0.26 ± 0.05 V from that of the stack with no layer, for an unknown cause. So the zero of these shifts is unsure by about that much, and those from the blank were mostly more negative than the measured ones.", "threshold_shift_of_all_cells_V": {"mean": -0.288, "standard_error": 0.065, "cells": 128, "mean_from_the_stack_with_no_layer": -0.023}, "r2SCAN": {"vacuum_step_hafnia_less_silica_eV": -1.758, "slab_gap_eV": 3.813, "highest_filled_state_shares": {"O": 0.95, "Si": 0.03, "Hf": 0.0, "Ho": 0.02}, "lowest_empty_state_shares": {"O": 0.4, "Si": 0.0, "Hf": 0.6, "Ho": 0.0}, "threshold_shift_V": 0.131, "largest_force_left_eV_per_angstrom": 0.074, "dopants": {"Ho": {"effective_coordination_number": 5.17, "oxygen_bond_angstrom": 2.251, "share_of_its_oxygens_on_Si": 0.45, "share_of_its_oxygens_on_Hf": 0.58}}, "Si_O_Si_bridges": 41, "oxygens_on_one_Si": 14, "O_O_bonds": 0}, "structure_from_the_learned_potentials": {"cell_angstrom": [10.5, 10.5, 29.0], "elements": "O O O Si O Si Si Si O O O O O O Si O Si Si O O O O O O Si O Si O O Si Si Si O Si O O O Si Si O O O O O O O O Si O O O Si O Si O O O O O O Si O Si O Si O Si O Si O Si O O O O O O O Hf O O O O O O Hf Hf Hf O Hf O Hf O O Hf O O O O O O O O O O Hf O O Hf O O O O Hf O Hf Hf O O O O Hf O Hf O O Hf O O O Hf Hf O O Hf Hf Hf Hf O Hf Hf O O Hf O O O Ho O Ho O O O Ho O O Ho Ho Ho Ho Ho O O O", "tags": "10100011111111100111100011000101010111110011101110101110000000100111000011211211212212221111122212121121122211221111222221211221111121222221222111111111111111111111", "positions_angstrom": [[6.294, 0.026, 12.13], [4.009, 0.845, 5.678], [3.239, 1.362, 13.278], [4.506, 9.771, 5.793], [3.148, 3.468, 6.145], [2.521, 4.906, 6.742], [3.388, 4.992, 9.683], [9.379, 4.547, 9.846], [6.6, 4.321, 15.365], [10.016, 5.948, 10.366], [8.958, 2.921, 12.514], [7.492, 1.179, 10.024], [2.185, 5.875, 10.283], [6.933, 0.192, 15.212], [5.491, 3.963, 14.18], [4.399, 2.02, 8.038], [7.486, 9.611, 5.984], [3.819, 2.004, 9.698], [1.52, 10.018, 12.479], [2.75, 1.019, 10.533], [9.588, 9.943, 15.236], [7.993, 0.663, 5.843], [10.472, 0.589, 6.227], [8.596, 8.468, 5.57], [6.17, 0.55, 10.642], [6.933, 6.973, 11.066], [9.773, 7.464, 6.126], [3.448, 8.718, 5.082], [9.188, 4.302, 8.255], [2.159, 0.94, 12.107], [3.411, 1.947, 6.74], [7.52, 7.018, 12.586], [0.634, 7.739, 5.236], [10.176, 2.376, 11.538], [2.069, 1.305, 7.398], [9.883, 1.023, 10.71], [1.265, 6.967, 12.41], [8.105, 9.834, 15.93], [0.908, 6.678, 10.861], [7.946, 4.317, 10.602], [2.666, 6.396, 6.034], [0.243, 10.16, 8.623], [8.766, 9.461, 9.545], [3.157, 3.442, 10.005], [1.017, 2.119, 12.381], [9.349, 5.873, 6.053], [5.682, 9.851, 9.674], [8.896, 0.66, 9.461], [0.617, 8.124, 10.149], [8.902, 1.745, 8.121], [5.155, 1.81, 10.554], [9.834, 4.478, 6.766], [4.841, 5.446, 10.237], [7.829, 4.078, 12.216], [10.458, 3.482, 10.397], [1.863, 9.152, 6.922], [10.144, 7.732, 7.702], [6.03, 9.548, 5.211], [9.42, 3.087, 5.961], [0.948, 4.583, 6.915], [9.185, 1.55, 6.521], [3.348, 5.159, 8.099], [5.486, 6.952, 10.308], [7.209, 9.273, 7.547], [2.166, 7.961, 5.807], [6.365, 3.659, 12.804], [10.127, 8.709, 9.032], [8.15, 5.503, 12.958], [1.078, 0.036, 7.283], [4.611, 9.432, 7.39], [5.838, 8.989, 8.345], [5.655, 7.423, 8.733], [0.676, 2.331, 17.995], [3.559, 2.845, 19.098], [1.718, 4.328, 23.866], [6.175, 4.327, 20.094], [8.249, 0.739, 19.906], [4.157, 0.819, 23.916], [10.381, 0.777, 16.777], [8.962, 5.641, 19.028], [1.754, 2.582, 21.909], [8.133, 8.094, 19.319], [1.717, 0.828, 23.862], [6.97, 7.823, 23.867], [0.517, 0.825, 20.345], [5.595, 4.322, 22.393], [0.347, 4.325, 22.391], [8.263, 6.071, 23.491], [0.966, 4.294, 20.173], [7.272, 2.43, 19.704], [5.475, 9.565, 18.434], [1.725, 6.172, 19.767], [9.134, 5.713, 16.353], [4.16, 4.321, 23.917], [5.595, 0.82, 22.394], [9.408, 0.824, 23.918], [8.358, 0.301, 17.252], [1.756, 9.573, 21.908], [1.53, 0.543, 15.66], [9.411, 4.323, 23.916], [3.642, 7.818, 16.86], [0.414, 7.735, 20.204], [9.726, 2.576, 22.101], [4.007, 9.088, 14.284], [9.467, 2.496, 15.973], [8.261, 9.571, 23.492], [9.731, 9.576, 22.103], [4.478, 2.571, 22.103], [7.065, 9.683, 19.813], [6.024, 6.158, 18.033], [7.005, 6.074, 21.907], [9.729, 6.074, 22.097], [2.854, 8.11, 19.606], [4.767, 4.29, 18.322], [5.805, 7.762, 20.307], [10.026, 4.081, 17.149], [8.26, 2.573, 23.493], [4.48, 9.57, 22.1], [7.006, 9.568, 21.91], [6.97, 4.325, 23.863], [1.719, 7.822, 23.86], [4.489, 0.904, 18.444], [1.756, 6.07, 21.904], [2.808, 9.358, 15.782], [1.6, 7.875, 15.114], [4.48, 6.071, 22.1], [0.344, 0.827, 22.393], [5.71, 0.935, 20.224], [3.605, 5.756, 19.103], [3.814, 4.265, 16.638], [1.369, 9.56, 19.733], [1.678, 2.396, 19.725], [9.411, 7.821, 23.913], [8.358, 3.172, 18.2], [0.347, 7.822, 22.388], [5.598, 7.82, 22.393], [3.011, 6.07, 23.489], [3.01, 2.573, 23.492], [4.16, 7.82, 23.917], [7.276, 6.18, 19.752], [3.011, 9.57, 23.491], [7.003, 2.572, 21.91], [6.967, 0.822, 23.863], [4.546, 7.683, 18.649], [8.704, 8.027, 12.922], [0.987, 6.057, 17.884], [1.193, 4.083, 15.87], [2.794, 2.442, 15.317], [0.458, 9.539, 17.93], [7.204, 6.381, 15.61], [3.935, 0.615, 16.535], [6.273, 7.134, 13.679], [7.884, 8.306, 16.414], [7.297, 2.276, 16.24], [4.27, 5.041, 14.002], [5.898, 2.426, 18.033], [2.325, 5.88, 16.145], [5.202, 0.402, 13.821], [0.189, 8.684, 13.447], [3.916, 7.184, 13.117], [9.651, 7.452, 17.869], [5.068, 2.487, 14.763], [2.768, 0.454, 19.282], [4.455, 7.765, 11.242]]}, "structure_after_r2SCAN": {"cell_angstrom": [10.5, 10.5, 29.0], "elements": "O O O Si O Si Si Si O O O O O O Si O Si Si O O O O O O Si O Si O O Si Si Si O Si O O O Si Si O O O O O O O O Si O O O Si O Si O O O O O O Si O Si O Si O Si O Si O Si O O O O O O O Hf O O O O O O Hf Hf Hf O Hf O Hf O O Hf O O O O O O O O O O Hf O O Hf O O O O Hf O Hf Hf O O O O Hf O Hf O O Hf O O O Hf Hf O O Hf Hf Hf Hf O Hf Hf O O Hf O O O Ho O Ho O O O Ho O O Ho Ho Ho Ho Ho O O O", "tags": "10100011111111100111100011000101010111110011101110101110000000100111000011211211212212221111122212121121122211221111222221211221111121222221222111111111111111111111", "positions_angstrom": [[6.309, -0.008, 12.15], [4.009, 0.845, 5.678], [3.254, 0.994, 13.006], [4.506, 9.771, 5.793], [3.148, 3.468, 6.145], [2.521, 4.906, 6.742], [3.385, 4.94, 9.67], [9.399, 4.495, 9.837], [6.389, 3.985, 15.323], [9.995, 5.895, 10.394], [9.024, 2.884, 12.524], [7.475, 1.186, 10.043], [2.177, 5.822, 10.243], [6.934, -0.147, 15.08], [5.371, 3.651, 14.015], [4.399, 2.02, 8.038], [7.486, 9.611, 5.984], [3.821, 1.96, 9.654], [1.331, 9.891, 12.125], [2.697, 0.934, 10.315], [9.552, 9.711, 14.917], [7.993, 0.663, 5.843], [10.472, 0.589, 6.227], [8.596, 8.468, 5.57], [6.163, 0.532, 10.672], [6.98, 6.849, 10.93], [9.773, 7.464, 6.126], [3.448, 8.718, 5.082], [9.188, 4.302, 8.255], [2.113, 0.748, 11.869], [3.411, 1.947, 6.74], [7.499, 6.947, 12.456], [0.634, 7.739, 5.236], [10.232, 2.333, 11.525], [2.069, 1.305, 7.398], [9.872, 1.014, 10.688], [1.331, 6.848, 12.361], [8.129, 9.421, 15.662], [0.903, 6.616, 10.818], [7.967, 4.224, 10.574], [2.666, 6.396, 6.034], [0.243, 10.16, 8.623], [8.758, 9.458, 9.538], [3.167, 3.4, 10.008], [1.099, 2.022, 12.313], [9.349, 5.873, 6.053], [5.701, 9.847, 9.673], [8.868, 0.659, 9.458], [0.596, 8.059, 10.121], [8.902, 1.745, 8.121], [5.11, 1.759, 10.574], [9.834, 4.478, 6.766], [4.805, 5.434, 10.286], [7.85, 3.973, 12.168], [10.497, 3.451, 10.39], [1.863, 9.152, 6.922], [10.144, 7.732, 7.702], [6.03, 9.548, 5.211], [9.42, 3.087, 5.961], [0.948, 4.583, 6.915], [9.185, 1.55, 6.521], [3.348, 5.159, 8.099], [5.502, 6.923, 10.257], [7.209, 9.273, 7.547], [2.166, 7.961, 5.807], [6.406, 3.503, 12.736], [10.12, 8.712, 9.026], [8.09, 5.411, 12.94], [1.078, 0.036, 7.283], [4.611, 9.432, 7.39], [5.838, 8.989, 8.345], [5.655, 7.423, 8.733], [1.043, 1.962, 17.38], [3.939, 2.385, 18.508], [2.085, 3.875, 23.226], [6.506, 3.894, 19.476], [8.601, 0.379, 19.518], [4.524, 0.366, 23.276], [10.465, 0.42, 16.423], [9.288, 5.163, 18.337], [2.12, 2.128, 21.269], [8.56, 7.627, 18.747], [2.084, 0.375, 23.222], [7.337, 7.369, 23.227], [0.867, 0.38, 19.693], [5.962, 3.869, 21.753], [0.713, 3.872, 21.75], [8.63, 5.618, 22.85], [1.304, 3.838, 19.568], [7.53, 1.982, 19.136], [5.792, 9.103, 17.78], [2.11, 5.707, 19.144], [9.341, 5.295, 15.776], [4.527, 3.868, 23.277], [5.961, 0.367, 21.754], [9.774, 0.371, 23.278], [8.48, -0.34, 17.113], [2.122, 9.12, 21.268], [1.489, 0.13, 15.189], [9.777, 3.87, 23.276], [3.762, 7.29, 16.332], [0.784, 7.273, 19.568], [10.093, 2.123, 21.46], [3.636, 8.722, 13.955], [9.629, 2.025, 15.528], [8.628, 9.118, 22.852], [10.098, 9.123, 21.463], [4.845, 2.118, 21.463], [7.516, 9.288, 19.083], [6.351, 5.753, 17.407], [7.372, 5.62, 21.267], [10.096, 5.62, 21.457], [3.226, 7.651, 19.043], [5.072, 3.851, 17.576], [6.178, 7.319, 19.658], [10.234, 3.763, 16.723], [8.627, 2.12, 22.853], [4.846, 9.117, 21.46], [7.373, 9.114, 21.269], [7.336, 3.872, 23.223], [2.086, 7.369, 23.22], [4.806, 0.441, 17.831], [2.122, 5.617, 21.264], [2.622, 8.896, 15.632], [1.264, 7.512, 15.082], [4.847, 5.618, 21.46], [0.71, 0.373, 21.753], [6.062, 0.453, 19.576], [3.996, 5.291, 18.542], [3.73, 3.795, 16.202], [1.758, 9.099, 19.176], [2.065, 1.958, 19.114], [9.778, 7.368, 23.273], [8.607, 2.726, 17.634], [0.713, 7.369, 21.748], [5.965, 7.367, 21.753], [3.377, 5.617, 22.849], [3.376, 2.119, 22.852], [4.526, 7.367, 23.277], [7.613, 5.753, 19.123], [3.378, 9.116, 22.851], [7.37, 2.118, 21.27], [7.333, 0.368, 23.223], [4.878, 7.235, 18.016], [8.711, 7.914, 12.766], [1.239, 5.508, 17.326], [1.224, 3.705, 15.252], [2.666, 2.026, 14.935], [0.93, 9.088, 17.327], [7.386, 5.957, 15.201], [3.958, 0.11, 16.04], [6.222, 7.018, 13.5], [8.064, 7.843, 15.967], [7.492, 1.976, 15.667], [4.205, 4.781, 13.773], [6.179, 1.968, 17.41], [2.42, 5.423, 15.475], [5.049, -0.051, 13.779], [0.188, 8.57, 13.286], [3.892, 6.926, 12.839], [10.035, 7.028, 17.199], [5.002, 2.131, 14.44], [3.151, 0.004, 18.78], [4.524, 7.817, 11.151]]}, "notes_on_the_results": {"known_limit": "Where our DFT code holds a lanthanide's 4f shell in the core, it uses pslibrary's PAW files with an added f projector. That projector was set by agreement with VASP, so a repeat in VASP isn't wholly independent. "}, "run_times": ["melt and quench of 2 cells with the learned potential PET-MAD, 64 runs (164 atoms): 2,412 to 5,199 s each on 4 vCPUs (AMD EPYC, Intel Xeon).", "r²SCAN relaxation in our DFT code, 128 runs (164 atoms): 117 to 1,041 s each on 16 vCPUs (AMD EPYC, Intel Xeon).", "HSE06 single point in our DFT code, 4 runs (164 atoms): 493 to 879 s each on 16 vCPUs (AMD EPYC, Intel Xeon)."]}